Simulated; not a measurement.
{"series": "The ions of YCl₃₋ₙ(NMe2)ₙ, in the gas", "what_changes": "the number of Cl ligands that NMe2 replaces, n", "about": "These values are gathered from the members' own records, and the series may have further members that aren't given here. A pair of members is compared in the methods that have both. The methods disagree on it if two put it in opposite orders, each by more than any stated margin, and it's otherwise too close to tell if one is within that margin. Signs are counted likewise. A percentage is null where the mean size is within the margin. Agreement between methods doesn't show that they're right.", "quantities": [{"quantity": "the vertical ionisation energy, in eV", "methods_and_checks": ["Single points in PySCF, in a triple-zeta basis with diffuse functions (quadruple zeta for CCSD(T)), on ωB97X-D3(BJ) structures, with a shared spin–orbit shift and, unless the value is vertical, zero-point energy. A member may never have been made. The check that follows covers only the members that are marked as within it. On 24 measured vertical ionisation energies of transition metals' compounds (d⁰ and d¹⁰ halides and oxides, metallocenes and two carbonyls), ωB97M-V is off by a mean of 0.22 eV (2.3%), which passes the limit of 5% that was set beforehand, as do its trends."], "members": [{"member": "YCl3", "ωB97M-V": 11.57, "PBE0-D3(BJ)": 10.98, "r²SCAN-D4": 10.68, "B2GP-PLYP-D3(BJ)": 11.35, "CCSD(T)": 11.66}, {"member": "YCl2(NMe2)", "ωB97M-V": 8.53, "PBE0-D3(BJ)": 8.42, "r²SCAN-D4": 8.34, "B2GP-PLYP-D3(BJ)": 8.58, "CCSD(T)": 8.66}, {"member": "Y(NMe2)3", "ωB97M-V": 7.43, "PBE0-D3(BJ)": 6.82, "r²SCAN-D4": 6.48, "B2GP-PLYP-D3(BJ)": 7.41}], "agreement": {"margin": 0.05, "all methods": {"on_each_member's_sign": {"agree": 3, "disagree": 0}, "on_each_pair's_order": {"agree": 3, "disagree": 0}}, "PBE0-D3(BJ) against ωB97M-V": {"on_each_member's_sign": {"agree": 3, "disagree": 0}, "on_each_pair's_order": {"agree": 3, "disagree": 0}, "mean_difference": -0.437, "mean_absolute_difference_as_percent_of_the_mean_size": 4.8, "mean_absolute_difference_in_changes_between_members_as_percent_of_their_mean_size": 12.1}, "r²SCAN-D4 against ωB97M-V": {"on_each_member's_sign": {"agree": 3, "disagree": 0}, "on_each_pair's_order": {"agree": 3, "disagree": 0}, "mean_difference": -0.677, "mean_absolute_difference_as_percent_of_the_mean_size": 7.4, "mean_absolute_difference_in_changes_between_members_as_percent_of_their_mean_size": 18.4}, "B2GP-PLYP-D3(BJ) against ωB97M-V": {"on_each_member's_sign": {"agree": 3, "disagree": 0}, "on_each_pair's_order": {"agree": 3, "disagree": 0}, "mean_difference": -0.0633, "mean_absolute_difference_as_percent_of_the_mean_size": 1.1, "mean_absolute_difference_in_changes_between_members_as_percent_of_their_mean_size": 6.5}, "CCSD(T) against ωB97M-V": {"on_each_member's_sign": {"agree": 2, "disagree": 0}, "on_each_pair's_order": {"agree": 1, "disagree": 0}, "mean_difference": 0.11, "mean_absolute_difference_as_percent_of_the_mean_size": 1.1, "mean_absolute_difference_in_changes_between_members_as_percent_of_their_mean_size": 1.3}}}, {"quantity": "the adiabatic ionisation energy, in eV", "methods_and_checks": ["Single points in PySCF, in a triple-zeta basis with diffuse functions (quadruple zeta for CCSD(T)), on ωB97X-D3(BJ) structures, with a shared spin–orbit shift and, unless the value is vertical, zero-point energy. A member may never have been made. Each ion has the lowest form that any start reached. Other isomers weren't searched for, and may lie lower. The check that follows covers only the members that are marked as within it. On 23 measured adiabatic ionisation energies of transition metals' compounds (small oxides, carbonyls, Cp compounds and three monofluorides), ωB97M-V is off by a mean of 0.22 eV (2.9%), which passes the limit of 5% that was set beforehand, as do its trends."], "members": [{"member": "YCl3", "ωB97M-V": 10.6, "PBE0-D3(BJ)": 10.4, "r²SCAN-D4": 10.32, "B2GP-PLYP-D3(BJ)": 10.6, "CCSD(T)": 10.72}, {"member": "YCl2(NMe2)", "ωB97M-V": 7.89, "PBE0-D3(BJ)": 7.78, "r²SCAN-D4": 7.69, "B2GP-PLYP-D3(BJ)": 7.93, "CCSD(T)": 8.01}, {"member": "Y(NMe2)3", "ωB97M-V": 6.86, "PBE0-D3(BJ)": 6.66, "r²SCAN-D4": 6.51, "B2GP-PLYP-D3(BJ)": 6.83}], "agreement": {"margin": 0.05, "all methods": {"on_each_member's_sign": {"agree": 3, "disagree": 0}, "on_each_pair's_order": {"agree": 3, "disagree": 0}}, "PBE0-D3(BJ) against ωB97M-V": {"on_each_member's_sign": {"agree": 3, "disagree": 0}, "on_each_pair's_order": {"agree": 3, "disagree": 0}, "mean_difference": -0.17, "mean_absolute_difference_as_percent_of_the_mean_size": 2.0, "mean_absolute_difference_in_changes_between_members_as_percent_of_their_mean_size": 2.4}, "r²SCAN-D4 against ωB97M-V": {"on_each_member's_sign": {"agree": 3, "disagree": 0}, "on_each_pair's_order": {"agree": 3, "disagree": 0}, "mean_difference": -0.277, "mean_absolute_difference_as_percent_of_the_mean_size": 3.3, "mean_absolute_difference_in_changes_between_members_as_percent_of_their_mean_size": 4.0}, "B2GP-PLYP-D3(BJ) against ωB97M-V": {"on_each_member's_sign": {"agree": 3, "disagree": 0}, "on_each_pair's_order": {"agree": 3, "disagree": 0}, "mean_difference": 0.00333, "mean_absolute_difference_as_percent_of_the_mean_size": 0.3, "mean_absolute_difference_in_changes_between_members_as_percent_of_their_mean_size": 1.9}, "CCSD(T) against ωB97M-V": {"on_each_member's_sign": {"agree": 2, "disagree": 0}, "on_each_pair's_order": {"agree": 1, "disagree": 0}, "mean_difference": 0.12, "mean_absolute_difference_as_percent_of_the_mean_size": 1.3, "mean_absolute_difference_in_changes_between_members_as_percent_of_their_mean_size": 0.0}}}, {"quantity": "the adiabatic electron affinity, in eV", "methods_and_checks": ["Single points in PySCF, in a triple-zeta basis with diffuse functions (quadruple zeta for CCSD(T)), on ωB97X-D3(BJ) structures, with a shared spin–orbit shift and, unless the value is vertical, zero-point energy. A member may never have been made. Each ion has the lowest form that any start reached. Other isomers weren't searched for, and may lie lower. The check that follows covers only the members that are marked as within it. On 36 measured adiabatic electron affinities of transition metals' compounds (mostly oxides and carbonyls, with only two halides), ωB97M-V is off by a mean of 0.20 eV (9.8%), which passes the limit of 12% that was set beforehand, as do its trends."], "members": [{"member": "YCl3", "ωB97M-V": 1.45, "PBE0-D3(BJ)": 1.54, "r²SCAN-D4": 1.59, "B2GP-PLYP-D3(BJ)": 1.52, "CCSD(T)": 1.55}, {"member": "YCl2(NMe2)", "ωB97M-V": 0.93, "PBE0-D3(BJ)": 1.04, "r²SCAN-D4": 1.08, "B2GP-PLYP-D3(BJ)": 1.01, "CCSD(T)": 1.07}, {"member": "Y(NMe2)3", "ωB97M-V": 0.34, "PBE0-D3(BJ)": 0.52, "r²SCAN-D4": 0.57, "B2GP-PLYP-D3(BJ)": 0.45}], "agreement": {"margin": 0.05, "all methods": {"on_each_member's_sign": {"agree": 3, "disagree": 0}, "on_each_pair's_order": {"agree": 3, "disagree": 0}}, "PBE0-D3(BJ) against ωB97M-V": {"on_each_member's_sign": {"agree": 3, "disagree": 0}, "on_each_pair's_order": {"agree": 3, "disagree": 0}, "mean_difference": 0.127, "mean_absolute_difference_as_percent_of_the_mean_size": 14.0, "mean_absolute_difference_in_changes_between_members_as_percent_of_their_mean_size": 8.1}, "r²SCAN-D4 against ωB97M-V": {"on_each_member's_sign": {"agree": 3, "disagree": 0}, "on_each_pair's_order": {"agree": 3, "disagree": 0}, "mean_difference": 0.173, "mean_absolute_difference_as_percent_of_the_mean_size": 19.1, "mean_absolute_difference_in_changes_between_members_as_percent_of_their_mean_size": 8.1}, "B2GP-PLYP-D3(BJ) against ωB97M-V": {"on_each_member's_sign": {"agree": 3, "disagree": 0}, "on_each_pair's_order": {"agree": 3, "disagree": 0}, "mean_difference": 0.0867, "mean_absolute_difference_as_percent_of_the_mean_size": 9.6, "mean_absolute_difference_in_changes_between_members_as_percent_of_their_mean_size": 3.6}, "CCSD(T) against ωB97M-V": {"on_each_member's_sign": {"agree": 2, "disagree": 0}, "on_each_pair's_order": {"agree": 1, "disagree": 0}, "mean_difference": 0.12, "mean_absolute_difference_as_percent_of_the_mean_size": 10.1, "mean_absolute_difference_in_changes_between_members_as_percent_of_their_mean_size": 7.7}}}, {"quantity": "the peak of the total cross section for ionisation by electrons, in Å²", "methods_and_checks": ["The binary-encounter-Bethe (BEB) model, on PySCF's Hartree–Fock orbitals with its threshold moved to DFT's ionisation energy, or on G₀W₀'s levels from ωB97X-D3(BJ). Both have core potentials beyond Ne. On 1 measured peak cross section of a transition metal's compound, BEB on Hartree–Fock's levels is off by 0.30 Å² (2.0%), but that is too few to judge."], "members": [{"member": "YCl3", "BEB on Hartree–Fock's levels": 13.1, "BEB on G₀W₀'s levels": 14.6}, {"member": "YCl2(NMe2)", "BEB on Hartree–Fock's levels": 18.0, "BEB on G₀W₀'s levels": 20.1}, {"member": "Y(NMe2)3", "BEB on Hartree–Fock's levels": 28.2, "BEB on G₀W₀'s levels": 32.3}], "agreement": {"BEB on G₀W₀'s levels against BEB on Hartree–Fock's levels": {"on_each_member's_sign": {"agree": 3, "disagree": 0}, "on_each_pair's_order": {"agree": 3, "disagree": 0}, "mean_difference": 2.57, "mean_absolute_difference_as_percent_of_the_mean_size": 13.0, "mean_absolute_difference_in_changes_between_members_as_percent_of_their_mean_size": 17.2}}}, {"quantity": "the mean static electronic polarisability, in Å³", "methods_and_checks": ["ωB97M-V without its VV10 term, in PySCF, with all electrons in x2c-TZVPPall and diffuse functions. The polarisability is the electronic part alone, from the dipole in small static fields. The check that follows covers only the members that are marked as within it. On 16 measured polarisabilities (of hydrides, halides, three metallocenes and OsO4), ωB97M-V is off by a mean of 0.31 Å³ (3.6%), which passes the limit of 6% that was set beforehand, as do its trends."], "members": [{"member": "YCl3", "ωB97M-V": 11.7}, {"member": "YCl2(NMe2)", "ωB97M-V": 15.1}, {"member": "Y(NMe2)3", "ωB97M-V": 22.4}]}]}